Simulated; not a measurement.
{"formula": "InTi4Se8", "space_group": "R-3m", "property": "magnetic ground state among collinear orders", "method": {"name": "r²SCAN+rVV10", "program": "dft", "known_error": "On metals with no moment on V to Ni or in an f shell in our tests, it told rightly whether a magnet has a net moment or is an antiferromagnet in 4 of 7, gave moments to 7 of 18 that have no magnetic order, and made weak magnets' moments several times too large. Its competing phases and elements may have used any of our builds. Put on one zero, their energies agreed within 0.13 meV per atom in nine of ten, but about one magnetic run in fifty ended in another state."}, "structure": {"cell": {"a": 7.128, "c": 21.176}, "sites": [["In", "3a", 0, 0, 0], ["Ti", "3b", 0, 0, 0.5], ["Ti", "9d", 0.5, 0, 0.5], ["Se", "6c", 0, 0, 0.2385], ["Se", "18h", 0.166, 0.834, 0.5725]], "relaxed_in": "r²SCAN+rVV10", "starting_structure": "a calculated one from the Alexandria database"}, "values": {"magnetic_order": "none", "kind_of_order_is_decided_in_this_method": true, "net_moment_μB_per_formula_unit": 0.0}, "ground_state": {"method": "r²SCAN+rVV10", "program": "dft", "energy_above_hull_meV_per_atom": 27}, "notes_on_the_results": {"notes": ["No lower state came from starting with parallel or opposed spins."]}}